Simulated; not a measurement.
{"material": "amorphous Hf₆₇Sc₃₃ oxide", "nominal_atomic_percent": {"Hf": 23.63, "O": 64.73, "Sc": 11.64}, "how_its_cells_were_made": "The learned potential PET-MAD-S 1.6 cooled 6 melts of about 102 atoms (starting temperature 4200 to 4500 K) at 94 to 280 K/ps, with its pressure corrected to DFT's, to 45% of their starting temperature, and then to 300 K in a few ps. VASP, in r²SCAN+rVV10 without spin, then relaxed each glass's atoms and volume at 0 K. Springs kept the hot anions from pairing. So fast a quench leaves more disorder than a real glass has, and the composition may really crystallise or unmix.", "cell": "Number 1 of 6. One cell's values scatter about the glass's.", "atoms_in_the_cell": {"Hf": 24, "O": 66, "Sc": 12}, "structure": {"method": "A learned potential's quench, last relaxed in r²SCAN+rVV10 by our DFT code.", "cubic_cell_side_angstrom": 10.784, "positions_angstrom": {"Hf": [[6.84, 7.84, 0.22], [3.3, 5.83, 9.37], [9.31, 8.44, 8.13], [2.12, 5.7, 5.02], [9.75, 5.79, 0.23], [0.25, 5.49, 7.35], [1.76, 0.55, 1.49], [6.92, 0.0, 8.83], [8.71, 3.52, 8.76], [5.48, 7.6, 4.62], [9.0, 10.19, 2.4], [2.94, 3.5, 7.15], [9.88, 0.75, 10.32], [10.69, 9.73, 5.43], [7.51, 10.39, 5.26], [4.47, 0.03, 6.59], [1.45, 3.11, 10.18], [4.13, 2.82, 1.56], [10.74, 3.37, 2.52], [7.85, 5.37, 6.25], [5.43, 10.18, 2.74], [2.18, 5.65, 1.69], [9.7, 2.22, 5.36], [7.68, 5.06, 2.92]], "O": [[2.37, 9.36, 1.18], [3.82, 4.73, 2.41], [4.21, 8.94, 3.75], [6.93, 8.95, 3.97], [1.76, 0.18, 3.45], [8.9, 3.05, 3.56], [0.38, 6.98, 1.27], [6.07, 6.25, 3.29], [4.05, 6.28, 4.99], [4.24, 4.67, 8.05], [4.37, 8.66, 6.58], [9.38, 0.2, 4.32], [4.08, 0.6, 1.97], [7.36, 8.43, 9.07], [3.15, 4.25, 0.0], [8.97, 10.34, 8.95], [0.37, 9.13, 7.51], [8.6, 3.85, 0.01], [0.87, 10.61, 9.86], [2.28, 7.89, 9.38], [5.32, 10.15, 9.86], [0.52, 2.41, 4.2], [9.97, 7.6, 9.87], [2.49, 2.14, 8.57], [0.3, 6.5, 5.46], [3.14, 1.51, 6.15], [3.04, 10.36, 8.08], [1.68, 4.64, 8.76], [6.51, 3.49, 2.2], [10.6, 2.21, 9.05], [6.52, 9.92, 7.05], [6.53, 6.92, 6.27], [3.25, 3.92, 5.15], [10.04, 5.02, 9.13], [8.04, 9.01, 1.18], [5.4, 1.22, 7.95], [9.21, 6.61, 7.26], [8.65, 6.04, 4.41], [7.75, 1.6, 5.73], [9.59, 5.14, 2.22], [2.19, 6.44, 7.12], [7.28, 4.58, 8.0], [5.37, 8.67, 1.3], [5.38, 2.2, 0.03], [0.26, 1.99, 0.89], [7.14, 0.51, 3.01], [10.39, 8.75, 3.59], [0.05, 0.82, 6.37], [9.42, 3.86, 6.66], [8.59, 0.97, 1.08], [3.26, 6.78, 0.54], [2.05, 6.98, 3.33], [2.2, 2.6, 2.32], [7.75, 6.24, 0.89], [8.88, 9.21, 6.22], [1.17, 4.08, 6.31], [5.48, 0.29, 4.85], [5.03, 7.22, 9.52], [10.63, 10.21, 1.22], [7.84, 1.75, 9.42], [4.65, 2.54, 3.61], [1.85, 9.11, 5.41], [0.66, 4.52, 0.7], [6.76, 4.2, 4.83], [1.03, 4.86, 3.39], [2.79, 1.68, 0.13]], "Sc": [[1.24, 0.56, 8.02], [3.83, 8.61, 10.7], [2.35, 8.45, 7.32], [0.77, 8.58, 0.0], [2.25, 8.95, 3.44], [5.81, 7.93, 7.8], [4.85, 4.62, 4.07], [7.3, 2.46, 0.62], [6.64, 2.24, 4.04], [4.17, 1.12, 9.56], [10.44, 6.68, 3.54], [2.58, 2.01, 4.25]]}}, "density": {"method": "The volume that VASP's r²SCAN+rVV10 gave after the learned potential's quench.", "known_error": "It was 4% from the measured density (root mean square) in 45 oxide glasses and dense films.", "g_per_cm3": 7.78}, "thermal_conductivity": {"method": "Calculated by the harmonic theory of Allen and Feldman, in r²SCAN+rVV10 without spin, by our plane-wave PAW DFT code. That relaxed the cell's atoms again at its volume, to 0.003 eV/Å, and found its force constants by perturbation theory, at 500 eV and Γ. They were interpolated to 4×4×4 wavevectors, with the long-ranged forces of the Born charges. A mode's diffusivity sums its couplings to the others by the heat flux, and we gave that sum's delta function a Gaussian's standard deviation of 1.1 meV, which is four spacings of the lower half of the modes. The modes have Bose–Einstein statistics, and the structure is frozen at every temperature. Anharmonicity, the long free paths of sound waves, any electrons' heat and a film's interfaces are left out.", "known_error": "It usually reads low, and it failed its check on films. For about 55 bulk oxide glasses at room temperature, it gave a median 0.8 of the measured value, and 0.65 to 1.1 for eight in ten. About a quarter of those were measured as diffusivities, which we multiplied by our own heat capacities. For 19 oxide and nitride films the median was 0.8 too, but that range was 0.5 to 1.6, and it predicted the changes between one laboratory's films no better than assuming none. In–Zn and In–Ga–Zn oxides read 0.45 to 0.75, and no oxide of Hf or Zr could be checked. Other temperatures are nearly unchecked, and the cold values can be much lower still, as Si₃N₄'s was at 100 K.", "at_300_k_w_per_m_k": 0.837, "along_x_y_and_z_at_300_k_w_per_m_k": [0.822, 0.832, 0.857], "by_temperature_w_per_m_k": {"100 K": 0.394, "150 K": 0.559, "200 K": 0.684, "250 K": 0.774, "300 K": 0.837, "400 K": 0.915, "500 K": 0.959, "600 K": 0.984}}, "dielectric_response": {"method": "Perturbation theory in r²SCAN+rVV10 by our DFT code, on a shifted 2×2×2 mesh, with the ions' part from the harmonic modes at Γ. One soft mode can dominate that part in a cell.", "known_error": "These weren't themselves checked against measurements. In 356 oxide cells both constants were a median 2% above those of a method in VASP, whose static constant erred by about 25% against measured oxides. That one was 1.6 to 1.8 times too high for five of nine films with much La or Zr, and only 0.4 to 0.6 of the four highest measured constants, those of Nb₂O₅, SrTa₂O₆, LaLuO₃ and a bismuth borate.", "electronic_dielectric_constant": 4.35, "static_dielectric_constant": 19.7, "mean_born_charges_e": {"Hf": 4.9, "O": -2.49, "Sc": 3.87}}, "notes_on_the_results": {"remarks": ["2 of the 6 melts showed Bragg peaks at first, and ended amorphous only when cooled again, faster."]}, "run_times": ["r²SCAN+rVV10 relaxation, perturbation theory with a field and Allen–Feldman sums in our DFT code (102 atoms): 772 s on 16 vCPUs (AMD EPYC)."]}